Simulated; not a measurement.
{"formula": "Ca4PdGa3", "space_group": "Pmm2", "property": "electric field gradients and quadrupole couplings", "method": {"name": "r²SCAN", "program": "our DFT code", "known_error": "In our tests on 74 crystals, 83 quadrupole couplings of various elements lay typically 10% from the measured ones, and within 25% four times in five, though small ones can be far off."}, "notes": ["The gradients are for atoms at rest. Vzz is the tensor's principal value of largest size. A coupling is the size of eQVzz/h, for the isotope's tabulated quadrupole moment Q (Stone, IAEA, INDC(NDS)-0833, 2021). A site's number counts its element's sites in the structure's order.", "The gradient at Pd is what is left of large parts that cancel. In our repeats of gradients over 0.3 × 10²¹ V/m² that passed our other checks, our DFT code's and VASP's sizes differed by over a quarter at 3 of 36 sites of Pd and 12 of 55 of Pt."], "caution": "Some of these results are doubtful; see the notes after them.", "structure": {"cell": {"a": 4.231, "b": 4.333, "c": 11.168}, "sites": [["Ca", "1a", 0, 0, 0], ["Ca", "1b", 0, 0.5, 0.2911], ["Ca", "1c", 0.5, 0, 0.5081], ["Ca", "1d", 0.5, 0.5, 0.7905], ["Pd", "1a", 0, 0, 0.7046], ["Ga", "1b", 0, 0.5, 0.5888], ["Ga", "1c", 0.5, 0, 0.2153], ["Ga", "1d", 0.5, 0.5, 0.0783]], "relaxed_in": "r²SCAN", "starting_structure": "a calculated one from the Alexandria database"}, "values": {"sites": {"Ca1": {"Vzz_1e21_V_per_m2": -0.77, "asymmetry": 0.06, "isotope": "43Ca", "quadrupole_coupling_size_MHz": 0.762, "highest_NQR_line_MHz": 0.163}, "Ca2": {"Vzz_1e21_V_per_m2": -0.68, "asymmetry": 0.41, "isotope": "43Ca", "quadrupole_coupling_size_MHz": 0.67, "highest_NQR_line_MHz": 0.141}, "Ca3": {"Vzz_1e21_V_per_m2": 0.48, "asymmetry": 0.91, "isotope": "43Ca", "quadrupole_coupling_size_MHz": 0.472, "highest_NQR_line_MHz": 0.092}, "Ca4": {"Vzz_1e21_V_per_m2": 1.87, "asymmetry": 0.12, "isotope": "43Ca", "quadrupole_coupling_size_MHz": 1.84, "highest_NQR_line_MHz": 0.394}, "Pd": {"Vzz_1e21_V_per_m2": -7.84, "asymmetry": 0.61, "isotope": "105Pd", "quadrupole_coupling_size_MHz": 125, "highest_NQR_line_MHz": 35.3}, "Ga1": {"Vzz_1e21_V_per_m2": 5.45, "asymmetry": 0.03, "Vzz_axis": "along a", "isotope": "69Ga", "quadrupole_coupling_size_MHz": 22.5, "highest_NQR_line_MHz": 11.3}, "Ga2": {"Vzz_1e21_V_per_m2": 5.57, "asymmetry": 0.03, "Vzz_axis": "along a", "isotope": "69Ga", "quadrupole_coupling_size_MHz": 23.0, "highest_NQR_line_MHz": 11.5}, "Ga3": {"Vzz_1e21_V_per_m2": 5.49, "asymmetry": 0.08, "Vzz_axis": "along a", "isotope": "69Ga", "quadrupole_coupling_size_MHz": 22.7, "highest_NQR_line_MHz": 11.4}}}, "ground_state": {"method": "r²SCAN", "program": "our DFT code", "energy_above_hull_meV_per_atom": 26, "magnetic_order": "none"}, "notes_on_the_results": {"notes": ["By Löwdin's projections, Ga1's p orbital along the axis of Vzz holds 0.84 electrons, and the two across it 0.91 each on average; Ga2's p orbital along the axis of Vzz holds 0.81 electrons, and the two across it 0.86 each on average; Ga3's p orbital along the axis of Vzz holds 0.82 electrons, and the two across it 0.87 each on average. These counts move charge from anions to cations, so they compare only between sites with like neighbours, and to about 0.03 electron. In our tests an imbalance of under 0.2 electron followed the gradient poorly.", "At Ca1, Ca2, Ca3, Ca4 and Pd, a coarser mesh of k-points may change the gradient by up to a quarter, or by 0.04 × 10²¹ V/m² where it is small.", "Where the asymmetry is near 1, Vzz's sign and axis say little."]}, "run_times": {"this_property": ["Our DFT code, r²SCAN single point with electric field gradients, 2 runs (8 atoms): 18 s (880 k-points) and 39 s (1,960 k-points) on 16 vCPUs (AMD EPYC).", "Our DFT code, r²SCAN single point (8 atoms, 432 k-points): 48 s on 4 vCPUs (AMD EPYC).", "Together these used 18 vCPU-minutes."]}}